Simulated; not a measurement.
{"formula": "Mg3NiSi3", "space_group": "C2/m", "property": "Bader charges", "method": {"name": "r²SCAN, with Bader's analysis of the density", "program": "our DFT code", "known_error": "In our tests on over 100 crystals, our DFT code's and VASP's mean charges of an element differed by 0.01 e in the median, and by about 0.3 e at most, in perchlorates, where our DFT code's match a calculation with all the electrons."}, "notes": ["Sites are numbered by element in the order of the structure's list, and are given only where an element's atoms differ by 0.05 e or more.", "A Bader charge is not an oxidation state: in a salt it's usually smaller, and in an alloy it also counts how the atoms share the space.", "Our own script averages the atoms' charges, and gives any maximum of the density on a bond between two like atoms of a non-metal or metalloid to those atoms.", "Electrons between the atoms, as in an electride, count as an atom's unless the density has a maximum there."], "structure": {"cell": {"a": 9.402, "b": 4.02, "c": 12.985, "beta": 109.16}, "sites": [["Mg", "4i", 0.0289, 0, 0.3832], ["Mg", "4i", 0.1008, 0, 0.9145], ["Mg", "4i", 0.2511, 0, 0.24], ["Ni", "4i", 0.2546, 0, 0.6019], ["Si", "4i", 0.3632, 0, 0.4609], ["Si", "4i", 0.3894, 0, 0.9223], ["Si", "4i", 0.4584, 0, 0.7615]], "relaxed_in": "r²SCAN", "starting_structure": "a calculated one, made by putting other elements into a structure from the Materials Project or the Crystallography Open Database and relaxing it with the learned potential PET-OMat"}, "values": {"mean_charges_e": {"Mg": 1.61, "Ni": -1.06, "Si": -1.25}, "charges_of_unlike_sites_e": {"Si1": -0.63, "Si2": -1.56, "Si3": -1.57}, "mean_basin_volumes_Å3": {"Mg": 6.2, "Ni": 18.2, "Si": 26.4}}, "ground_state": {"method": "r²SCAN", "program": "our DFT code", "energy_above_hull_meV_per_atom": 59, "magnetic_order": "none"}, "run_times": {"this_property": ["Our DFT code, r²SCAN single point with Bader charges (14 atoms, 441 k-points): 19 s on 16 vCPUs (AMD EPYC)."]}}